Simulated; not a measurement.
{"formula": "LiPdCl4", "space_group": "P-1", "property": "band gap and magnetic moments under pressure", "method": {"name": "r²SCAN+rVV10, from cells of slightly less and more volume with the shape and atoms relaxed, at 0 K", "program": "dft", "known_error": "In our tests of r²SCAN on nine mostly stiff crystals without moments, the gap's dE/d ln V was on average 1.0 eV from the measured one and its dE/dP 7 meV per GPa, though a soft crystal's error per GPa can be many times that, and those tests say nothing of a magnet's slopes."}, "notes": ["Its molecules, chains or layers are only weakly bound to one another, so the modulus, and any slope per GPa, is rough.", "The remaining notes are on the crystal's structure and ground state.", "Without a U, the gap in r²SCAN+rVV10 of a compound with moments on an open d shell can be several times too narrow.", "r²SCAN+rVV10 can choose the wrong magnetic order, or give one to a crystal that really has none."], "caution": "Some of these results are doubtful; see the notes after them.", "structure": {"cell": {"a": 3.619, "b": 6.125, "c": 5.963, "alpha": 101.05, "beta": 104.42, "gamma": 91.13}, "sites": [["Li", "1a", 0, 0, 0], ["Pd", "1e", 0.5, 0.5, 0], ["Cl", "2i", 0.1375, 0.387, 0.2424], ["Cl", "2i", 0.3982, 0.1435, 0.7648]], "relaxed_in": "r²SCAN+rVV10", "starting_structure": "a calculated one from the Alexandria database"}, "values": {"gap_slope_with_pressure_meV_per_GPa": -28.4, "gap_slope_with_log_volume_eV": 0.6, "least_direct_gap_slope_with_log_volume_eV": 0.67, "log_moment_slope_with_log_volume": 0.1, "hydrostatic_bulk_modulus_GPa": 21.1}, "ground_state": {"method": "r²SCAN+rVV10", "program": "dft", "energy_above_hull_meV_per_atom": 20, "band_gap_eV": 0.88, "magnetic_order": "antiferromagnetic"}, "notes_on_the_results": {"notes": ["With 2% less and more volume (steps of 0.02 in ln V), and the shape and atoms relaxed, in the same magnetic order, the pressure changes by +0.46 and −0.38 GPa, which is a bulk modulus of 21.1 GPa. Each 1% of volume changes a by 0.16%, b by 0.26% and c by 0.51%, and the angles too.", "The r²SCAN+rVV10 gap changes by −12 meV when squeezed and by +12 meV when stretched, so dE/d ln V is 0.60 eV and dE/dP is −28.4 meV per GPa.", "The least direct gap changes by −14 meV when squeezed and by +13 meV when stretched, so its dE/d ln V is 0.67 eV and its dE/dP is −32.0 meV per GPa.", "The integral of the spin density's size, which is 0.17 μB per atom, changes by −0.20% when squeezed and by +0.18% when stretched, so d ln m/d ln V is 0.10.", "A slope of under 1 eV in the volume is within the method's error, so even its sign is unsure."]}, "run_times": {"this_property": ["r²SCAN+rVV10 relaxation in a fixed cell, 11 runs (24 atoms, 100 k-points, spin-polarised): from 51 s (1 step) to 2.6 min (5 steps) on 16 vCPUs (Intel Xeon), summing to 18 min.", "r²SCAN+rVV10 single point with band energies, 3 runs (24 atoms, 100 k-points, bands at 63 k-points, spin-polarised): 50 to 95 s each on 16 vCPUs (Intel Xeon), summing to 3.3 min.", "Together these used 5.6 vCPU-hours."]}}